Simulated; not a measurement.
{"formula": "Ba2CuGe3", "space_group": "Fmmm", "property": "Bader charges", "method": {"name": "r²SCAN, with Bader's analysis of the density", "program": "our DFT code", "known_error": "In our tests on over 100 crystals, our DFT code's and VASP's mean charges of an element differed by 0.01 e in the median, and by about 0.3 e at most, in perchlorates, where our DFT code's match a calculation with all the electrons."}, "notes": ["A Bader charge is not an oxidation state: in a salt it's usually smaller, and in an alloy it also counts how the atoms share the space.", "Our own script averages the atoms' charges, and gives any maximum of the density on a bond between two like atoms of a non-metal or metalloid to those atoms.", "Electrons between the atoms, as in an electride, count as an atom's unless the density has a maximum there."], "structure": {"cell": {"a": 8.597, "b": 10.012, "c": 14.886}, "sites": [["Ba", "8f", 0.25, 0.25, 0.25], ["Ba", "8h", 0, 0.2419, 0], ["Cu", "8i", 0, 0, 0.3333], ["Ge", "8i", 0, 0, 0.1691], ["Ge", "16n", 0.2431, 0, 0.4154]], "relaxed_in": "r²SCAN", "starting_structure": "a calculated one, made by putting other elements into a structure from the Materials Project or the Crystallography Open Database and relaxing it with the learned potential PET-OMat"}, "values": {"mean_charges_e": {"Ba": 1.24, "Cu": -0.28, "Ge": -0.74}, "mean_basin_volumes_Å3": {"Ba": 28.2, "Cu": 20.5, "Ge": 27.7}}, "ground_state": {"method": "r²SCAN", "program": "our DFT code", "energy_above_hull_meV_per_atom": 0, "magnetic_order": "none"}, "run_times": {"this_property": ["Our DFT code, r²SCAN single point with Bader charges (12 atoms, 288 k-points): 14 s on 16 vCPUs (AMD EPYC)."]}}